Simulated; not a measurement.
{"series": "Core levels of the products of the adsorption of butanal on H-ended (100) faces", "what_changes": "the semiconductor", "about": "These values are gathered from the members' own records, and the series may have further members that aren't given here. A pair of members is compared in the methods that have both. The methods disagree on it if two put it in opposite orders, each by more than any stated margin, and it's otherwise too close to tell if one is within that margin. Signs are counted likewise. A percentage is null where the mean size is within the margin. Agreement between methods doesn't show that they're right.", "quantities": [{"quantity": "O 1s binding energy from the clean face's vacuum level, in eV", "methods_and_checks": ["Plane-wave PAW DFT in VASP 6.6.1, as the difference of total energies with and without a core hole, corrected on a surface for the hole's periodic images. Each functional takes the same structure, which r²SCAN+rVV10 in our DFT code relaxed, mostly from a learned potential's proposal. Each element's binding energies are tied to one measured line, so the functionals' agreement on their size shows little, and it's their changes between members that test them. The runs have a frozen core, and on our test molecules r²SCAN's 2p shifts of Al, Si, P and S were on average 6 to 7% larger than all-electron PySCF's, by up to 0.6 eV, and some metals' were off by as large a share or more. A small shift whose initial- and final-state parts nearly cancel can be off by a larger one. A member with unlike atoms of an element gives the sort that its note names. Unless the quantity names an element, that atom can be of another element from one member to the next, as the one that binds comes first. Outside metals each face has its own zero, its vacuum level, so a change of binding energy between faces includes that of their potentials, and spectra wouldn't show it as it stands. Members can differ in their site and coverage, and their own records have the known errors."], "members": [{"member": "Si(100)-(2×1), with one H on each dimer atom", "note": "1s of O in C4H9O, bonded to C, and to Si of the surface", "r²SCAN": 536.18, "HSE06": 536.11, "PBEsol": 536.24}, {"member": "Si₀.₅Ge₀.₅(100)-(2×1), with one H on each dimer atom", "note": "1s of O in C4H9O, bonded to C, and to Si of the surface", "r²SCAN": 536.21, "HSE06": 536.13, "PBEsol": 536.27}], "agreement": {"margin": 0.1, "all methods": {"on_each_member's_sign": {"agree": 2, "disagree": 0}, "on_each_pair's_order": {"agree": 0, "disagree": 0, "too_close_to_tell": 1}}, "HSE06 against r²SCAN": {"on_each_member's_sign": {"agree": 2, "disagree": 0}, "on_each_pair's_order": {"agree": 0, "disagree": 0, "too_close_to_tell": 1}, "mean_difference": -0.075, "mean_absolute_difference_as_percent_of_the_mean_size": 0.0, "mean_absolute_difference_in_changes_between_members_as_percent_of_their_mean_size": null}, "PBEsol against r²SCAN": {"on_each_member's_sign": {"agree": 2, "disagree": 0}, "on_each_pair's_order": {"agree": 0, "disagree": 0, "too_close_to_tell": 1}, "mean_difference": 0.06, "mean_absolute_difference_as_percent_of_the_mean_size": 0.0, "mean_absolute_difference_in_changes_between_members_as_percent_of_their_mean_size": null}}}, {"quantity": "shift from free butanal's O bonded to C, in eV", "methods_and_checks": ["Plane-wave PAW DFT in VASP 6.6.1, as the difference of total energies with and without a core hole, corrected on a surface for the hole's periodic images. Each functional takes the same structure, which r²SCAN+rVV10 in our DFT code relaxed, mostly from a learned potential's proposal. Each element's binding energies are tied to one measured line, so the functionals' agreement on their size shows little, and it's their changes between members that test them. The runs have a frozen core, and on our test molecules r²SCAN's 2p shifts of Al, Si, P and S were on average 6 to 7% larger than all-electron PySCF's, by up to 0.6 eV, and some metals' were off by as large a share or more. A small shift whose initial- and final-state parts nearly cancel can be off by a larger one. A member with unlike atoms of an element gives the sort that its note names. Unless the quantity names an element, that atom can be of another element from one member to the next, as the one that binds comes first. Outside metals each face has its own zero, its vacuum level, so a change of binding energy between faces includes that of their potentials, and spectra wouldn't show it as it stands. Members can differ in their site and coverage, and their own records have the known errors."], "members": [{"member": "Si(100)-(2×1), with one H on each dimer atom", "note": "1s of O in C4H9O, bonded to C, and to Si of the surface; counted from free butanal's O bonded to C", "r²SCAN": -2.02, "HSE06": -2.09, "PBEsol": -2.05}, {"member": "Si₀.₅Ge₀.₅(100)-(2×1), with one H on each dimer atom", "note": "1s of O in C4H9O, bonded to C, and to Si of the surface; counted from free butanal's O bonded to C", "r²SCAN": -1.99, "HSE06": -2.07, "PBEsol": -2.02}], "agreement": {"margin": 0.1, "all methods": {"on_each_member's_sign": {"agree": 2, "disagree": 0}, "on_each_pair's_order": {"agree": 0, "disagree": 0, "too_close_to_tell": 1}}, "HSE06 against r²SCAN": {"on_each_member's_sign": {"agree": 2, "disagree": 0}, "on_each_pair's_order": {"agree": 0, "disagree": 0, "too_close_to_tell": 1}, "mean_difference": -0.075, "mean_absolute_difference_as_percent_of_the_mean_size": 3.7, "mean_absolute_difference_in_changes_between_members_as_percent_of_their_mean_size": null}, "PBEsol against r²SCAN": {"on_each_member's_sign": {"agree": 2, "disagree": 0}, "on_each_pair's_order": {"agree": 0, "disagree": 0, "too_close_to_tell": 1}, "mean_difference": -0.03, "mean_absolute_difference_as_percent_of_the_mean_size": 1.5, "mean_absolute_difference_in_changes_between_members_as_percent_of_their_mean_size": null}}}, {"quantity": "C 1s binding energy from the clean face's vacuum level, in eV", "methods_and_checks": ["Plane-wave PAW DFT in VASP 6.6.1, as the difference of total energies with and without a core hole, corrected on a surface for the hole's periodic images. Each functional takes the same structure, which r²SCAN+rVV10 in our DFT code relaxed, mostly from a learned potential's proposal. Each element's binding energies are tied to one measured line, so the functionals' agreement on their size shows little, and it's their changes between members that test them. The runs have a frozen core, and on our test molecules r²SCAN's 2p shifts of Al, Si, P and S were on average 6 to 7% larger than all-electron PySCF's, by up to 0.6 eV, and some metals' were off by as large a share or more. A small shift whose initial- and final-state parts nearly cancel can be off by a larger one. A member with unlike atoms of an element gives the sort that its note names. Unless the quantity names an element, that atom can be of another element from one member to the next, as the one that binds comes first. Outside metals each face has its own zero, its vacuum level, so a change of binding energy between faces includes that of their potentials, and spectra wouldn't show it as it stands. Members can differ in their site and coverage, and their own records have the known errors."], "members": [{"member": "Si(100)-(2×1), with one H on each dimer atom", "note": "1s of C in C4H9O, bonded to 2 H, O and C", "r²SCAN": 290.71, "HSE06": 290.73, "PBEsol": 290.66}, {"member": "Si₀.₅Ge₀.₅(100)-(2×1), with one H on each dimer atom", "note": "1s of C in C4H9O, bonded to 2 H, O and C", "r²SCAN": 290.74, "HSE06": 290.76, "PBEsol": 290.68}], "agreement": {"margin": 0.1, "all methods": {"on_each_member's_sign": {"agree": 2, "disagree": 0}, "on_each_pair's_order": {"agree": 0, "disagree": 0, "too_close_to_tell": 1}}, "HSE06 against r²SCAN": {"on_each_member's_sign": {"agree": 2, "disagree": 0}, "on_each_pair's_order": {"agree": 0, "disagree": 0, "too_close_to_tell": 1}, "mean_difference": 0.02, "mean_absolute_difference_as_percent_of_the_mean_size": 0.0, "mean_absolute_difference_in_changes_between_members_as_percent_of_their_mean_size": null}, "PBEsol against r²SCAN": {"on_each_member's_sign": {"agree": 2, "disagree": 0}, "on_each_pair's_order": {"agree": 0, "disagree": 0, "too_close_to_tell": 1}, "mean_difference": -0.055, "mean_absolute_difference_as_percent_of_the_mean_size": 0.0, "mean_absolute_difference_in_changes_between_members_as_percent_of_their_mean_size": null}}}, {"quantity": "shift from free butanal's C bonded to H, O and C, in eV", "methods_and_checks": ["Plane-wave PAW DFT in VASP 6.6.1, as the difference of total energies with and without a core hole, corrected on a surface for the hole's periodic images. Each functional takes the same structure, which r²SCAN+rVV10 in our DFT code relaxed, mostly from a learned potential's proposal. Each element's binding energies are tied to one measured line, so the functionals' agreement on their size shows little, and it's their changes between members that test them. The runs have a frozen core, and on our test molecules r²SCAN's 2p shifts of Al, Si, P and S were on average 6 to 7% larger than all-electron PySCF's, by up to 0.6 eV, and some metals' were off by as large a share or more. A small shift whose initial- and final-state parts nearly cancel can be off by a larger one. A member with unlike atoms of an element gives the sort that its note names. Unless the quantity names an element, that atom can be of another element from one member to the next, as the one that binds comes first. Outside metals each face has its own zero, its vacuum level, so a change of binding energy between faces includes that of their potentials, and spectra wouldn't show it as it stands. Members can differ in their site and coverage, and their own records have the known errors."], "members": [{"member": "Si(100)-(2×1), with one H on each dimer atom", "note": "1s of C in C4H9O, bonded to 2 H, O and C; counted from free butanal's C bonded to H, O and C", "r²SCAN": -2.94, "HSE06": -3.05, "PBEsol": -2.93}, {"member": "Si₀.₅Ge₀.₅(100)-(2×1), with one H on each dimer atom", "note": "1s of C in C4H9O, bonded to 2 H, O and C; counted from free butanal's C bonded to H, O and C", "r²SCAN": -2.92, "HSE06": -3.03, "PBEsol": -2.91}], "agreement": {"margin": 0.1, "all methods": {"on_each_member's_sign": {"agree": 2, "disagree": 0}, "on_each_pair's_order": {"agree": 0, "disagree": 0, "too_close_to_tell": 1}}, "HSE06 against r²SCAN": {"on_each_member's_sign": {"agree": 2, "disagree": 0}, "on_each_pair's_order": {"agree": 0, "disagree": 0, "too_close_to_tell": 1}, "mean_difference": -0.11, "mean_absolute_difference_as_percent_of_the_mean_size": 3.8, "mean_absolute_difference_in_changes_between_members_as_percent_of_their_mean_size": null}, "PBEsol against r²SCAN": {"on_each_member's_sign": {"agree": 2, "disagree": 0}, "on_each_pair's_order": {"agree": 0, "disagree": 0, "too_close_to_tell": 1}, "mean_difference": 0.01, "mean_absolute_difference_as_percent_of_the_mean_size": 0.3, "mean_absolute_difference_in_changes_between_members_as_percent_of_their_mean_size": null}}}, {"quantity": "shift from free butanal's C bonded to 2 H and 2 C, in eV", "methods_and_checks": ["Plane-wave PAW DFT in VASP 6.6.1, as the difference of total energies with and without a core hole, corrected on a surface for the hole's periodic images. Each functional takes the same structure, which r²SCAN+rVV10 in our DFT code relaxed, mostly from a learned potential's proposal. Each element's binding energies are tied to one measured line, so the functionals' agreement on their size shows little, and it's their changes between members that test them. The runs have a frozen core, and on our test molecules r²SCAN's 2p shifts of Al, Si, P and S were on average 6 to 7% larger than all-electron PySCF's, by up to 0.6 eV, and some metals' were off by as large a share or more. A small shift whose initial- and final-state parts nearly cancel can be off by a larger one. A member with unlike atoms of an element gives the sort that its note names. Unless the quantity names an element, that atom can be of another element from one member to the next, as the one that binds comes first. Outside metals each face has its own zero, its vacuum level, so a change of binding energy between faces includes that of their potentials, and spectra wouldn't show it as it stands. Members can differ in their site and coverage, and their own records have the known errors."], "members": [{"member": "Si(100)-(2×1), with one H on each dimer atom", "note": "1s of C in C4H9O, bonded to 2 H and 2 C; counted from free butanal's C bonded to 2 H and 2 C (the one at 290.87 eV in r²SCAN, 1.52 and 1.52 Å from its heavy neighbours). Of its like atoms that share a line, only the one with the hole gives the shift. They differ in the gas, so a step to another member can include a change of atom.", "r²SCAN": -1.65, "HSE06": -1.67, "PBEsol": -1.7}, {"member": "Si₀.₅Ge₀.₅(100)-(2×1), with one H on each dimer atom", "note": "1s of C in C4H9O, bonded to 2 H and 2 C; counted from free butanal's C bonded to 2 H and 2 C (the one at 290.87 eV in r²SCAN, 1.52 and 1.52 Å from its heavy neighbours). Of its like atoms that share a line, only the one with the hole gives the shift. They differ in the gas, so a step to another member can include a change of atom.", "r²SCAN": -1.68, "HSE06": -1.69, "PBEsol": -1.73}], "agreement": {"margin": 0.1, "all methods": {"on_each_member's_sign": {"agree": 2, "disagree": 0}, "on_each_pair's_order": {"agree": 0, "disagree": 0, "too_close_to_tell": 1}}, "HSE06 against r²SCAN": {"on_each_member's_sign": {"agree": 2, "disagree": 0}, "on_each_pair's_order": {"agree": 0, "disagree": 0, "too_close_to_tell": 1}, "mean_difference": -0.015, "mean_absolute_difference_as_percent_of_the_mean_size": 0.9, "mean_absolute_difference_in_changes_between_members_as_percent_of_their_mean_size": null}, "PBEsol against r²SCAN": {"on_each_member's_sign": {"agree": 2, "disagree": 0}, "on_each_pair's_order": {"agree": 0, "disagree": 0, "too_close_to_tell": 1}, "mean_difference": -0.05, "mean_absolute_difference_as_percent_of_the_mean_size": 3.0, "mean_absolute_difference_in_changes_between_members_as_percent_of_their_mean_size": null}}}, {"quantity": "shift from free butanal's C bonded to 3 H and C, in eV", "methods_and_checks": ["Plane-wave PAW DFT in VASP 6.6.1, as the difference of total energies with and without a core hole, corrected on a surface for the hole's periodic images. Each functional takes the same structure, which r²SCAN+rVV10 in our DFT code relaxed, mostly from a learned potential's proposal. Each element's binding energies are tied to one measured line, so the functionals' agreement on their size shows little, and it's their changes between members that test them. The runs have a frozen core, and on our test molecules r²SCAN's 2p shifts of Al, Si, P and S were on average 6 to 7% larger than all-electron PySCF's, by up to 0.6 eV, and some metals' were off by as large a share or more. A small shift whose initial- and final-state parts nearly cancel can be off by a larger one. A member with unlike atoms of an element gives the sort that its note names. Unless the quantity names an element, that atom can be of another element from one member to the next, as the one that binds comes first. Outside metals each face has its own zero, its vacuum level, so a change of binding energy between faces includes that of their potentials, and spectra wouldn't show it as it stands. Members can differ in their site and coverage, and their own records have the known errors."], "members": [{"member": "Si(100)-(2×1), with one H on each dimer atom", "note": "1s of C in C4H9O, bonded to 3 H and C; counted from free butanal's C bonded to 3 H and C", "r²SCAN": -1.32, "HSE06": -1.34, "PBEsol": -1.36}, {"member": "Si₀.₅Ge₀.₅(100)-(2×1), with one H on each dimer atom", "note": "1s of C in C4H9O, bonded to 3 H and C; counted from free butanal's C bonded to 3 H and C", "r²SCAN": -1.37, "HSE06": -1.38, "PBEsol": -1.41}], "agreement": {"margin": 0.1, "all methods": {"on_each_member's_sign": {"agree": 2, "disagree": 0}, "on_each_pair's_order": {"agree": 0, "disagree": 0, "too_close_to_tell": 1}}, "HSE06 against r²SCAN": {"on_each_member's_sign": {"agree": 2, "disagree": 0}, "on_each_pair's_order": {"agree": 0, "disagree": 0, "too_close_to_tell": 1}, "mean_difference": -0.015, "mean_absolute_difference_as_percent_of_the_mean_size": 1.1, "mean_absolute_difference_in_changes_between_members_as_percent_of_their_mean_size": null}, "PBEsol against r²SCAN": {"on_each_member's_sign": {"agree": 2, "disagree": 0}, "on_each_pair's_order": {"agree": 0, "disagree": 0, "too_close_to_tell": 1}, "mean_difference": -0.04, "mean_absolute_difference_as_percent_of_the_mean_size": 3.0, "mean_absolute_difference_in_changes_between_members_as_percent_of_their_mean_size": null}}}, {"quantity": "shift from the substrate's own line, of a surface atom that the species has changed, in eV", "methods_and_checks": ["Plane-wave PAW DFT in VASP 6.6.1, as the difference of total energies with and without a core hole, corrected on a surface for the hole's periodic images. Each functional takes the same structure, which r²SCAN+rVV10 in our DFT code relaxed, mostly from a learned potential's proposal. Each element's binding energies are tied to one measured line, so the functionals' agreement on their size shows little, and it's their changes between members that test them. The runs have a frozen core, and on our test molecules r²SCAN's 2p shifts of Al, Si, P and S were on average 6 to 7% larger than all-electron PySCF's, by up to 0.6 eV, and some metals' were off by as large a share or more. A small shift whose initial- and final-state parts nearly cancel can be off by a larger one. A member with unlike atoms of an element gives the sort that its note names. Unless the quantity names an element, that atom can be of another element from one member to the next, as the one that binds comes first. Outside metals each face has its own zero, its vacuum level, so a change of binding energy between faces includes that of their potentials, and spectra wouldn't show it as it stands. Members can differ in their site and coverage, and their own records have the known errors."], "members": [{"member": "Si(100)-(2×1), with one H on each dimer atom", "note": "2p3/2 of surface Si bonded to 3 Si, and to O of the species", "r²SCAN": 0.83, "HSE06": 0.83, "PBEsol": 0.74}, {"member": "Si₀.₅Ge₀.₅(100)-(2×1), with one H on each dimer atom", "note": "2p3/2 of surface Si bonded to 3 Ge, and to O of the species", "r²SCAN": 0.79, "HSE06": 0.79, "PBEsol": 0.71}], "agreement": {"margin": 0.1, "all methods": {"on_each_member's_sign": {"agree": 2, "disagree": 0}, "on_each_pair's_order": {"agree": 0, "disagree": 0, "too_close_to_tell": 1}}, "HSE06 against r²SCAN": {"on_each_member's_sign": {"agree": 2, "disagree": 0}, "on_each_pair's_order": {"agree": 0, "disagree": 0, "too_close_to_tell": 1}, "mean_difference": 0.0, "mean_absolute_difference_as_percent_of_the_mean_size": 0.0, "mean_absolute_difference_in_changes_between_members_as_percent_of_their_mean_size": null}, "PBEsol against r²SCAN": {"on_each_member's_sign": {"agree": 2, "disagree": 0}, "on_each_pair's_order": {"agree": 0, "disagree": 0, "too_close_to_tell": 1}, "mean_difference": -0.085, "mean_absolute_difference_as_percent_of_the_mean_size": 10.5, "mean_absolute_difference_in_changes_between_members_as_percent_of_their_mean_size": null}}}]}